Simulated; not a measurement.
{"formula": "K3Mn2S4", "space_group": "C2/c", "property": "band gap", "method": {"name": "HSE06, without phonons or spin–orbit coupling", "program": "dft", "known_error": "In our tests HSE06 left no gap in two magnets that are measured to have one of about 1 eV or more."}, "notes": ["The calculation keeps the crystal's symmetry, so it could miss a gap that needs orbitals or charges to order, or atoms to pair.", "The remaining notes are on the crystal's structure and ground state.", "r²SCAN+rVV10 can give a metal moments that are too large, or that the real one lacks, and can choose the wrong order."], "caution": "The crystal's structure or ground state is in some doubt; see the notes after the results.", "structure": {"cell": {"a": 13.733, "b": 10.281, "c": 6.468, "beta": 90.81}, "sites": [["K", "4e", 0, 0.1001, 0.25], ["K", "8f", 0.1146, 0.3659, 0.525], ["Mn", "8f", 0.2106, 0.1254, 0.9303], ["S", "8f", 0.125, 0.3174, 0.0124], ["S", "8f", 0.1681, 0.071, 0.5907]], "relaxed_in": "r²SCAN+rVV10", "starting_structure": "a calculated one from the Alexandria database"}, "values": {"band_gap_eV": 0.0}, "ground_state": {"method": "r²SCAN+rVV10", "program": "dft", "energy_above_hull_meV_per_atom": 14, "band_gap_eV": 0.0, "magnetic_order": "antiferromagnetic"}, "notes_on_the_results": {"notes": ["The valence and conduction bands overlap, by at least 0.08 eV.", "The remaining notes are on the crystal's structure and ground state.", "The ground state's bands, in r²SCAN+rVV10, touch or overlap only slightly, and that functional can close a real gap."]}, "run_times": {"this_property": ["HSE06 single point with band energies, 2 runs (18 atoms, 45 k-points, bands at 9 k-points, spin-polarised): 1.9 min each on 32 vCPUs (Intel Xeon).", "PBEsol+U single point, 2 runs (18 atoms, 9 k-points, spin-polarised): 16 s each on 4 vCPUs (Intel Xeon).", "PBEsol+U search for the lowest filling of the orbitals (18 atoms, 9 k-points, spin-polarised, light settings): 22 s on 4 vCPUs (Intel Xeon).", "Together these used 2.1 vCPU-hours."]}}